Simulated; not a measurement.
{"formula": "Hf2ZrGeO8", "space_group": "I-42m", "property": "orbital make-up of the electronic states", "method": {"name": "r²SCAN, with Löwdin's projections of the states", "program": "our DFT code", "known_error": "In our tests on 61 crystals, our DFT code and VASP agreed within 0.05 eV on a centre and 1 point on a share nine times in ten, but another choice of orbitals often changes a share by 10 to 60% of itself, and typically moves a centre by 0.1 eV, or by 0.3 for an early metal's d and 0.7 for a metal's p."}, "notes": ["Our DFT code projects the states on free atoms' orbitals, made orthogonal by Löwdin's method, and our own script averages over energy, so counts and shares are approximate.", "A shell's centre is the mean energy of the middle 80% of its filled states, over all its element's atoms, and its marks are the means around their 10% and 90% points. Its count includes its share of the bonds, so a formally empty shell has one too.", "What a shell has below the lowest energy that is counted, as in the 2s bands of N, O and F, is left out, so its count can be short.", "Energies are from the valence-band top, and states are counted down to −12 eV, or −17 for Ge 4s. A shell may have gaps between its marks, so its centre is a mean and needn't be a level. Weight in a distant band can pull a mark far out, and the centre too.", "The shares of the highest filled and the lowest empty state are means over any states that are degenerate with them. Those within 0.3 eV can differ, since a flatter band nearby can outweigh that state.", "The rest of the states lies in shells that aren't named, such as most elements' outer s, or in no orbital, as between the atoms. Most metals' empty p shells aren't projected on, so their neighbours' counts and shares take in part of that weight.", "These states are calculated without spin–orbit coupling, which would split Hf 5d.", "The remaining notes are on the crystal's structure and ground state.", "The gap in r²SCAN is typically 20 to 30% too narrow, by our tests."], "values": {"filled_shells": {"Hf 5d": {"electrons_per_atom": 1.7, "centre_eV": -3.24, "lower_mark_eV": -5.0, "upper_mark_eV": -1.2}, "Zr 4d": {"electrons_per_atom": 1.7, "centre_eV": -3.4, "lower_mark_eV": -5.3, "upper_mark_eV": -1.5}, "Ge 4s": {"electrons_per_atom": 0.6, "centre_eV": -7.09, "lower_mark_eV": -7.3, "upper_mark_eV": -4.6}, "Ge 4p": {"electrons_per_atom": 0.9, "centre_eV": -4.32, "lower_mark_eV": -5.3, "upper_mark_eV": -2.2}, "O 2p": {"electrons_per_atom": 5.0, "centre_eV": -2.45, "lower_mark_eV": -4.9, "upper_mark_eV": -0.6}}, "shares_within_0.3_eV_of_the_valence_band_top_percent": {"O 2p": 96, "Hf 5d": 2, "Zr 4d": 1, "the rest": 2}, "shares_within_0.3_eV_of_the_conduction_band_bottom_percent": {"Zr 4d": 81, "O 2p": 11, "Hf 5d": 5, "the rest": 2}, "shares_of_the_highest_filled_state_percent": {"O 2p": 98, "the rest": 1}, "shares_of_the_lowest_empty_state_percent": {"Zr 4d": 74, "Hf 5d": 12, "O 2p": 9, "Ge 4s": 1, "Ge 4p": 1, "the rest": 3}}, "structure": {"cell": {"a": 4.993, "c": 10.47}, "sites": [["Hf", "4d", 0, 0.5, 0.25], ["Zr", "2a", 0, 0, 0], ["Ge", "2b", 0, 0, 0.5], ["O", "8i", 0.1974, 0.1974, 0.1604], ["O", "8i", 0.2137, 0.2137, 0.4108]], "relaxed_in": "r²SCAN", "starting_structure": "a calculated one, made by putting other elements into a structure from the Materials Project or the Crystallography Open Database and relaxing it with the learned potential PET-OMat"}, "ground_state": {"method": "r²SCAN", "program": "our DFT code", "energy_above_hull_meV_per_atom": 11, "magnetic_order": "none"}, "run_times": {"this_property": ["Our DFT code, r²SCAN single point with density of states (12 atoms, 6×6×6 k-mesh, 12×12×12 k-mesh for the density of states): 17 s on 16 vCPUs (AMD EPYC)."]}}